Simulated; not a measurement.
{"formula": "FeRuIr4", "space_group": "Pmmm", "property": "relaxed structure and formation energy", "method": {"name": "r²SCAN", "program": "dft", "known_error": "On magnetic metals in our tests, it missed measured formation enthalpies by 0.08 eV per atom and volumes by 2% on average. Its competing phases and elements may have used any of our builds. Put on one zero, their energies agreed within 0.13 meV per atom in nine of ten, but about one magnetic run in fifty ended in another state."}, "notes": ["A learned potential took the relaxation's first steps, and DFT finished it. No distortion of lower symmetry was looked for, except any that an order of spins or orbitals brings, so the crystal may be unstable against one.", "The values with spin–orbit coupling rest on a further run, with no atom moved and the spins started along c. All the others leave it out.", "The hull is built from a list of measured and predicted phases of these elements, in the same method. Most of those were relaxed by a learned potential and then loosely by DFT, which in a few left the potential's cell as it was.", "In our tests the cohesive energies of 22 transition metals missed by 0.4 eV per atom on average, and a compound carries its elements' errors in proportion.", "The states at the Fermi level are averaged over about 0.1 eV.", "A label such as Ir1 counts that element's sites, in the structure's order.", "The formation energy is relative to ferromagnetic bcc Fe, hcp Ru and fcc Ir.", "Our list of phases has no other structure of this formula, so none was compared.", "r²SCAN puts the magnetic metals Cr, Fe and Co too low in energy beside many of their compounds, so one that has been made can seem unstable, most of all where that element is among its competing phases. In our tests, the formation energies of CoSb, Co₂P, Zr₂Co, HfCo₂, FeGe, FeSi and Cr₃Si lay about 0.1 to 0.2 eV per atom above measured ones, but those of Pt's alloys with Cr or Fe (CrPt₃, FePt, FePt₃ and Fe₃Pt) lay about as far below.", "r²SCAN can give a metal moments that are too large, or that the real one lacks, and can choose the wrong order."], "values": {"formation_energy_eV_per_atom": -0.036, "energy_above_hull_meV_per_atom": 58, "cohesive_energy_eV_per_atom": 6.61, "band_gap_eV": 0.0, "states_at_fermi_level_per_eV_per_atom": 0.89, "unenhanced_sommerfeld_coefficient_mJ_per_K2_per_mol_of_atoms": 2.09, "density_g_per_cm3": 18.59, "volume_Å3_per_atom": 13.78, "magnetic_order": "ferromagnetic", "kind_of_order_is_decided_in_this_method": true, "net_moment_μB_per_formula_unit": 2.68, "formation_energy_with_spin_orbit_eV_per_atom": -0.046, "band_gap_with_spin_orbit_eV": 0.0, "states_at_fermi_level_with_spin_orbit_per_eV_per_atom": 0.9, "dimensions_of_bonding": 3, "is_polar": false, "nearest_neighbours_Å": {"Ir–Ir": 2.64, "Fe–Ir": 2.68, "Ru–Ir": 2.69}, "neighbours": {"Fe": "10 Ir (8 at 2.68 and 2 at 2.69 Å) and 2 Fe at 2.70 Å [cuboctahedron]", "Ru": "10 Ir (8 at 2.69 and 2 at 2.72 Å) and 2 Ru at 2.70 Å [cuboctahedron]", "Ir1": "1 Fe at 2.69 Å, 4 Ru at 2.69 Å and 7 Ir at 2.70 Å [cuboctahedron]", "Ir2": "7 Ir (1 at 2.64 and 6 at 2.70 Å), 4 Fe at 2.68 Å and 1 Ru at 2.72 Å [cuboctahedron]"}, "lowest_mixture_of_other_formulas": [{"formula": "RuIr5", "space_group": "Cmmm", "share_of_atoms": 0.5, "formation_energy_eV_per_atom": -0.038, "structure_is_from": "Alexandria"}, {"formula": "FeIr", "space_group": "Pm-3m", "share_of_atoms": 0.333, "formation_energy_eV_per_atom": -0.2, "structure_is_by_analogy": true}, {"formula": "RuIr", "space_group": "Pmma", "share_of_atoms": 0.167, "formation_energy_eV_per_atom": -0.052, "structure_is_from": "our own calculations"}], "energy_above_that_mixture_meV_per_atom": 58}, "structure": {"cell": {"a": 2.699, "b": 3.796, "c": 8.07}, "sites": [["Fe", "1a", 0, 0, 0], ["Ru", "1h", 0.5, 0.5, 0.5], ["Ir", "2q", 0, 0, 0.3328], ["Ir", "2t", 0.5, 0.5, 0.1633]], "relaxed_in": "r²SCAN", "before_relaxation": {"source": "a calculated one from the Alexandria database", "space_group": "Pmmm", "cell": {"a": 2.72, "b": 3.811, "c": 8.115}, "sites": [["Fe", "1a", 0, 0, 0], ["Ru", "1h", 0.5, 0.5, 0.5], ["Ir", "2q", 0, 0, 0.3312], ["Ir", "2t", 0.5, 0.5, 0.162]]}}, "run_times": {"relaxation_and_ground_state": ["The learned potential PET-OMat, first guess at the structure, which DFT may not use (6 atoms): 10 s on 4 vCPUs (AMD EPYC).", "r²SCAN single point, 19 runs: from 9 s (6 atoms, 96 k-points, spin-polarised) to 36 s (6 atoms, 1,008 k-points, spin-polarised) on 4 vCPUs (AMD EPYC), summing to 5.9 min.", "r²SCAN single point, 6 runs (spin-polarised): from 16 s (24 atoms, 110 k-points, light settings) to 60 s (24 atoms, 252 k-points) on 16 vCPUs (AMD EPYC), summing to 2.6 min.", "r²SCAN relaxation, 7 runs (spin-polarised): from 12 s (6 atoms, 420 k-points, 5 steps) to 38 s (24 atoms, 120 k-points, 4 steps) on 16 vCPUs (AMD EPYC), summing to 2.4 min.", "r²SCAN single point with band energies (6 atoms, 1,008 k-points, bands at 434 k-points, spin-polarised): 20 s on 16 vCPUs (AMD EPYC).", "r²SCAN single point with density of states (6 atoms, 288 k-points, 2,304-point k-mesh for the density of states, spin-polarised): 12 s on 16 vCPUs (AMD EPYC).", "r²SCAN+SOC single point with density of states (6 atoms, 288 k-points, 2,304-point k-mesh for the density of states): 36 s on 16 vCPUs (AMD EPYC).", "Together these used 2.0 vCPU-hours."]}}